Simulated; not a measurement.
{"material": "PtSeTe on WTeS", "family": "stacked monolayers of transition-metal dichalcogenides", "design": {"first": "WTeS", "second": "PtSeTe"}, "what": "The band offsets of one monolayer on another. The barrier for an electron is the second sheet's conduction edge less the first's, and for a hole the first's valence edge less the second's. Where a sheet's two faces are of different elements, the one named last faces the other sheet. A polar sheet's free structure may be given either way up. No sheet's stability was tested. Structures are Cartesian, in Å.", "method": "Each free sheet is relaxed in r²SCAN+rVV10 within its structure type, after a rough relaxation in PBEsol. Its band edges against the vacuum are HSE06's, with r²SCAN's shift by spin–orbit coupling. A slightly strained common cell, relaxed in r²SCAN+rVV10, adds the dipole that joining makes. It stands for a twisted or incommensurate stack, on which the spacing and binding depend. The sheets' mixing of states and screening of each other are left out, as are excitons, and an alloy is one ordered cell. All is in VASP, without spin polarisation.", "check_against_measurements": {"summary": "Five measured barriers for electrons, all between dichalcogenides of Mo, W or Pt, were missed by 0.07 eV on average, and the difference between two that share a sheet by 0.13 eV, against 0.29 for predicting no change. Three are differences of excitons' energies that neglect their binding, so are probably too small (Baranowski 2017, Catanzaro 2023, Zhao 2024), one is converted from a valence offset (Li 2021, with Goryca 2019's gaps), and the only one from tunnelling spectra was missed by 0.26 eV (Zhang 2025). No polar sheet, no sheet of Zr, Hf or Pd, and no gap or binding energy was checked.", "properties": {"barrier for electrons": {"bar": "missed, with only five measured junctions and four independent changes, where it asks for six of each (their error in a change was 0.13 eV, against 0.29 for predicting none)", "least_change_taken_as_resolved": "0.3 eV"}}, "failed": {"barrier for holes": "an error in a change of 1.12 eV, against a bar of 0.35 and 1.07 for predicting no change, mostly through three doubtful measurements among nine"}}, "first": {"name": "WTeS", "formula": "WTeS", "structure_type": "trigonal prisms, like MoS₂", "edges_against_the_facing_vacuum_eV": {"r2SCAN": {"valence": -5.868, "conduction": -4.512}, "HSE06": {"valence": -6.12, "conduction": -4.383}, "HSE06_with_spin_orbit_shift": {"valence": -6.078, "conduction": -4.428}}, "edges_in_this_cell's_zone": ["0.06 Å⁻¹ from Γ", "K"], "gap_eV": 1.649, "least_direct_gap_eV": 1.746, "vacuum_rise_from_far_to_facing_side_eV": 1.481, "before_relaxing": {"symbols": ["S", "W", "Te"], "cell": [[3.1702, 0.0, 0.0], [-1.5851, 2.745474, 0.0], [0.0, 0.0, 17.635568]], "positions": [[0.0, 1.830316, 7.0], [0.0, 0.0, 8.583144], [0.0, 1.830316, 10.635568]]}, "relaxed": {"symbols": ["S", "W", "Te"], "cell": [[3.349885, 0.0, 0.0], [-1.674943, 2.901086, 0.0], [0.0, 0.0, 17.371237]], "positions": [[-0.0, 1.934057, 7.0], [-0.0, 0.0, 8.476005], [-0.0, 1.934057, 10.371237]]}}, "second": {"name": "PtSeTe", "formula": "PtTeSe", "structure_type": "octahedra, like CdI₂", "edges_against_the_facing_vacuum_eV": {"r2SCAN": {"valence": -4.976, "conduction": -3.849}, "HSE06": {"valence": -5.115, "conduction": -3.682}, "HSE06_with_spin_orbit_shift": {"valence": -4.844, "conduction": -3.713}}, "edges_in_this_cell's_zone": ["Γ", "0.82 Å⁻¹ from Γ"], "gap_eV": 1.131, "least_direct_gap_eV": 1.656, "vacuum_rise_from_far_to_facing_side_eV": -0.883, "before_relaxing": {"symbols": ["Se", "Pt", "Te"], "cell": [[3.6608, 0.0, 0.0], [-1.8304, 3.170346, 0.0], [0.0, 0.0, 17.188142]], "positions": [[-0.0, 2.113564, 7.0], [0.0, 0.0, 8.444454], [1.8304, 1.056782, 10.188142]]}, "relaxed": {"symbols": ["Se", "Pt", "Te"], "cell": [[3.832608, 0.0, 0.0], [-1.916304, 3.319136, 0.0], [0.0, 0.0, 16.727501]], "positions": [[-0.0, 2.212757, 7.0], [-0.0, 0.0, 8.309944], [1.916304, 1.106379, 9.727501]]}}, "alignment": "type II, with electrons in WTeS and holes in PtSeTe, 0.57 eV apart", "barriers_from_first_into_second_eV": {"electron": 0.558, "hole": -1.076}, "stack": {"principal_strains": [[-0.0046, -0.0046], [0.0046, 0.0046]], "spacing_A": 3.523, "rigid_binding_meV_per_A2": 16.3, "rise_of_second_sheet_by_the_dipole_eV": -0.157, "before_relaxing": {"symbols": ["S", "W", "Te", "S", "W", "Te", "S", "W", "Te", "S", "W", "Te", "Se", "Pt", "Te", "Se", "Pt", "Te", "Se", "Pt", "Te"], "cell": [[6.669092, 0.0, 0.0], [-3.334546, 5.775603, 0.0], [0.0, 0.0, 23.590738]], "positions": [[0.0, 1.925201, 10.371237], [0.0, 0.0, 8.895232], [0.0, 1.925201, 7.0], [-1.667273, 4.813003, 10.371237], [-1.667273, 2.887802, 8.895232], [-1.667273, 4.813003, 7.0], [3.334546, 1.925201, 10.371237], [3.334546, 0.0, 8.895232], [3.334546, 1.925201, 7.0], [1.667273, 4.813003, 10.371237], [1.667273, 2.887802, 8.895232], [1.667273, 4.813003, 7.0], [1.421515, 2.095201, 16.590738], [0.31, 4.020402, 15.280794], [-0.801515, 2.095201, 13.863237], [4.756061, 0.17, 16.590738], [3.644546, 2.095201, 15.280794], [2.533031, 0.17, 13.863237], [-1.913031, 4.020403, 16.590738], [0.31, 0.17, 15.280794], [2.53303, 4.020402, 13.863237]]}, "relaxed": {"symbols": ["S", "W", "Te", "S", "W", "Te", "S", "W", "Te", "S", "W", "Te", "Se", "Pt", "Te", "Se", "Pt", "Te", "Se", "Pt", "Te"], "cell": [[6.669092, 0.0, 0.0], [-3.334546, 5.775603, 0.0], [0.0, 0.0, 23.61591]], "positions": [[0.006397, 1.924601, 10.377772], [9e-06, -0.000729, 8.903763], [0.000595, 1.92546, 7.0], [-1.66907, 4.809245, 10.387729], [-1.666346, 2.886983, 8.904025], [-1.667164, 4.813046, 7.001164], [3.336158, 1.926264, 10.392915], [3.332648, 0.001364, 8.90398], [3.334983, 1.925654, 7.001558], [1.662184, 4.817283, 10.384037], [1.669549, 2.88919, 8.903472], [1.667379, 4.813562, 7.00071], [1.418704, 2.095224, 16.61591], [0.309343, 4.019858, 15.312719], [-0.811635, 2.096649, 13.91282], [4.757356, 0.168198, 16.61558], [3.643257, 2.09401, 15.320485], [2.536957, 0.174909, 13.904942], [-1.911869, 4.022265, 16.615214], [0.31003, 0.168966, 15.311162], [2.53781, 4.013226, 13.907632]]}}, "run_times": ["r²SCAN+rVV10 relaxation of a free sheet in VASP, on 10×10 k-points (3 atoms): 247 s on 16 vCPUs (Intel Xeon).", "r²SCAN and HSE06 bands of a free sheet in VASP, on 18×18 k-points (3 atoms): 421 s on 16 vCPUs (AMD EPYC).", "r²SCAN bands of a free sheet with spin–orbit coupling in VASP, on 36×36 k-points (3 atoms): 406 s on 16 vCPUs (Intel Xeon).", "r²SCAN+rVV10 relaxation of a free sheet in VASP, on 8×8 k-points (3 atoms): 278 s on 16 vCPUs (AMD EPYC).", "r²SCAN and HSE06 bands of a free sheet in VASP, on 12×12 k-points (3 atoms): 87 s on 16 vCPUs (Intel Xeon).", "r²SCAN bands of a free sheet with spin–orbit coupling in VASP, on 24×24 k-points (3 atoms): 518 s on 16 vCPUs (AMD EPYC).", "r²SCAN+rVV10 search for the stack's spacing in VASP, on 3×3 k-points (21 atoms): 476 s on 16 vCPUs (Intel Xeon).", "r²SCAN+rVV10 relaxation of the stack in VASP, on 3×3 k-points (21 atoms): 524 s on 16 vCPUs (AMD EPYC).", "r²SCAN+rVV10 energy and dipole of the stack in VASP, on 3×3 k-points (21 atoms): 265 s on 16 vCPUs (AMD EPYC).", "r²SCAN+rVV10 energy and dipole of the stack's lower sheet in VASP, on 3×3 k-points (12 atoms): 173 s on 16 vCPUs (AMD EPYC).", "r²SCAN+rVV10 energy and dipole of the stack's upper sheet in VASP, on 3×3 k-points (9 atoms): 141 s on 16 vCPUs (AMD EPYC)."]}